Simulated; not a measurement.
{"formula": "Li2MgGeBr6", "space_group": "R3", "property": "spin–orbit splittings at the band edges", "method": {"name": "r²SCAN with spin–orbit coupling", "program": "dft", "known_error": "In our tests on 11 semiconductors with no atom heavier than tellurium, r²SCAN's split-off energies were typically 5% under the measured ones (in Carrier and Wei, arXiv:cond-mat/0403409), while its gaps are usually too narrow, and its spin splittings have had only one test against measurement (Sakano et al., arXiv:1205.3005)."}, "notes": ["The bands, and so the gap, were made self-consistent with spin–orbit coupling, with no atom moved.", "Coordinates of k are in the reciprocal axes of the conventional cell.", "The remaining notes are on the crystal's structure and ground state.", "The gap of a halide in r²SCAN+rVV10 is typically 25 to 35% too narrow, by our tests."], "structure": {"cell": {"a": 6.769, "c": 18.726}, "sites": [["Li", "3a", 0, 0, 0], ["Li", "3a", 0, 0, 0.4948], ["Mg", "3a", 0, 0, 0.6852], ["Ge", "3a", 0, 0, 0.1874], ["Br", "9b", 0.0107, 0.6941, 0.5938], ["Br", "9b", 0.009, 0.3405, 0.7569]], "relaxed_in": "r²SCAN+rVV10", "starting_structure": "a calculated one from the Alexandria database"}, "values": {"r²SCAN_gap_without_the_coupling_eV": 3.63, "r²SCAN_gap_with_the_coupling_eV": 3.56, "valence_top_at": "near k = (0.31, −0.19, 0.33)", "conduction_bottom_at": "near k = (0.5, −0.03, 0.47)", "valence_spin_splitting_meV": 65, "conduction_spin_splitting_meV": 3, "conduction_spin_splitting_coefficient_α_eV_Å": 0.06}, "ground_state": {"method": "r²SCAN+rVV10", "program": "dft", "energy_above_hull_meV_per_atom": 37, "magnetic_order": "none"}, "notes_on_the_results": {"notes": ["Without the coupling, neither edge is a threefold level that lies clear of the other bands, so no split-off energy is given.", "Spins at the valence edge: the band's two branches lie 65 meV apart. The edge is a valley away from the k-points at which time reversal makes them meet, so it has no linear coefficient. Of such points the band comes nearest to the edge at the zone-boundary point k = (0, 0.5, 1), 86 meV lower, near which its branches part by 2αk, with α of 0.18 eV Å roughly along [3 3 1], 0.09 roughly along [2 3 −1], and next to nothing at right angles to both.", "Spins at the conduction edge: the band's two branches lie 3.2 meV apart. The edge lies 0.032 Å⁻¹ from the zone-boundary point k = (0.5, 0, 0.5), where time reversal makes them meet, and under 1 meV lower than the band there. Near that point they part by 2αk, with a linear coefficient α of 0.06 eV Å roughly along [1 3 0], under 0.05 roughly along [3 2 1], and next to nothing at right angles to both. The spins mix Rashba's pattern with Dresselhaus's. Their component along any one axis makes up at most 84% of their squared length, with each direction of k weighted by its splitting squared. The points that are equivalent to it, or nearly, have other axes, and over them all the share is 73%. Rashba's pattern makes up 43% of the spins' squared length, with the same weights."]}, "run_times": {"this_property": ["r²SCAN single point, 2 runs (10 atoms): 9 s (50 k-points) and 19 s (196 k-points) on 4 vCPUs (Intel Xeon).", "r²SCAN single point with band energies, 3 runs (10 atoms, 50 k-points): from 15 s (bands at 37 k-points) to 19 s (bands at 42 k-points) on 4 vCPUs (Intel Xeon), summing to 49 s.", "r²SCAN+SOC single point with band energies (10 atoms, 50 k-points, with a search for the band edges over many further k-points): 24 s on 16 vCPUs (Intel Xeon).", "Together these used 12 vCPU-minutes."]}}